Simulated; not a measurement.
{"formula": "Ir2S3", "space_group": "Pbcn", "property": "relaxed structure and ground state", "method": {"name": "revPBE+D3", "program": "dft", "in_general": "The crystal is relaxed with density functional theory in a plane-wave PAW code, using revPBE+D3, with spin. That is revPBE, a GGA functional, with the D3(BJ) correction for dispersion forces. DFT starts from a learned potential's guess (PET-MAD or PET-OMat) where that lies near the starting structure, and from the starting structure too where the guess goes far. A few collinear magnetic orders are tried wherever a moment survives, and the relaxation keeps the starting symmetry unless such an order lowers it. All this is at 0 K, for perfectly ordered crystals, without zero-point energy, spin–orbit coupling or a Hubbard U."}, "structure": {"cell": {"a": 8.405, "b": 5.981, "c": 6.104}, "sites": [["Ir", "8d", 0.1092, 0.249, 0.0298], ["S", "4c", 0, 0.5449, 0.25], ["S", "8d", 0.1509, 0.109, 0.3908]], "relaxed_in": "revPBE+D3", "starting_structure": "a calculated one from the Materials Project", "before_relaxation": {"space_group": "Pbcn", "cell": {"a": 8.514, "b": 6.04, "c": 6.175}, "sites": [["Ir", "8d", 0.108, 0.2492, 0.0296], ["S", "4c", 0, 0.5447, 0.25], ["S", "8d", 0.1501, 0.1094, 0.3911]]}}, "values": {"volume_Å3_per_atom": 15.34, "density_g_per_cm3": 10.4, "formation_energy_eV_per_atom": -0.484, "band_gap_eV": 0.86, "least_direct_gap_eV": 0.94, "magnetic_order": "none"}, "notes_on_the_results": {"notes": ["Relaxed Ir₂S₃: space group Pbcn, 20 atoms in the primitive cell, 15.34 Å³ per atom, 10.40 g/cm³", "Neighbours: Ir has 6 S at 2.30 to 2.40 Å [IrS₆ octahedron, angles 78 to 110°]. S1 has 4 Ir (2 at 2.30 and 2 at 2.40 Å). S2 has 4 Ir at 2.33 to 2.39 Å. The shortest Ir–Ir distance is 3.25 Å.", "Formation energy: −0.484 eV per atom, from fcc Ir (space group Fm-3m) and orthorhombic S₈ (space group Fddd).", "Magnetism: no moments survive from a start with parallel spins.", "Band gap (revPBE+D3): 0.86 eV, indirect, from Γ to a point near k = (0, 0.29, 0). The least direct gap is 0.94 eV, at Γ. Here k is in the reciprocal axes of the conventional cell."]}, "run_times": {"this_calculation": ["revPBE+D3 single point, 3 runs (20 atoms): from 18 s (192 k-points) to 26 s (36 k-points, spin-polarised) on 4 vCPUs (AMD EPYC), summing to 66 s.", "revPBE+D3 relaxation (20 atoms, 72 k-points, 6 steps): 8 s on 16 vCPUs (AMD EPYC).", "revPBE+D3 single point with band energies (20 atoms, 72 k-points, bands at 108 k-points): 19 s on 16 vCPUs (AMD EPYC).", "revPBE+D3 single point with band energies (20 atoms, 72 k-points, bands at 11 k-points): 15 s on 4 vCPUs (AMD EPYC).", "s-dftd3, D3 dispersion energies at several volumes (20 atoms): 1 s on 4 vCPUs (Intel Xeon).", "Together these used 13 vCPU-minutes."]}}